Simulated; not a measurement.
{"material": "amorphous SiO₂/largely crystalline HfO₂ with an oxide layer of 75% Ge and 25% Ta", "family": "dipole layers between amorphous silica and largely crystalline hafnia", "design": {"dopant": "Ta", "codopant": "Ge", "share": 75}, "added_cations_1e14_per_cm2": {"Ge": 5.44, "Ta": 1.81}, "method": "Learned potentials made this structure. NEP89 quenched the two films, and PET-MAD relaxed them, and then, with every mass set to 25 u, melted the middle of the stack at 5000 K, held it at 3200 K for 4.5 ps, cooled it to 1400 K in 9 ps and then to 100 K, and relaxed it. r²SCAN at 500 eV (PAW, Γ point, dipole correction) then relaxed it for up to 12 steps, towards 0.12 eV/Å. Atoms tagged 0 stayed where the potentials put them, and those tagged 2 moved as one body. The undoped stacks' and crystalline oxides' values were calculated beforehand in the DFT code, with the same PAW files. A threshold shift is the vacuum step of a blank, which is the same stack with a layer of HfO₂, less this stack's.", "check_against_measurements": "This method missed its check: for six elements, differences between mean shifts were 0.32 V off, where 0.25 was allowed and predicting no change gives 0.44. That supports a large change's direction, and not its size. The other quantities are unchecked. No measured shift was compared for Ge.", "limits": "There is no silicon channel, gate metal or fixed charge, and the layer was put at the interface by hand. The potentials have no explicit long-range electrostatics. PET-MAD's energies favour large dipoles more than r²SCAN's do, so it probably exaggerates differences between layers. The slab's free faces can set its gap. The melt's height is fixed by an assumed volume for each oxide, which the added thickness mostly repeats.", "note": "This is one small glass. Its step scatters from glass to glass by 0.6 to 1.2 V, depending on the layer, so only the mean of many is a prediction. A state's shares are as the DFT code divides it among the atoms, and another division would give other shares.", "zero_of_the_shifts": "The blank only adds HfO₂ to HfO₂, which should shift nothing, yet its vacuum step lies 0.26 ± 0.05 V from that of the stack with no layer, for an unknown cause. So the zero of these shifts is unsure by about that much, and those from the blank were mostly more negative than the measured ones. This layer's mean shift is negative from the blank and positive from the stack with no layer, so the calculation doesn't show which way it moves a threshold.", "threshold_shift_of_all_cells_V": {"mean": -0.209, "standard_error": 0.072, "cells": 126, "mean_from_the_stack_with_no_layer": 0.06}, "r2SCAN": {"vacuum_step_hafnia_less_silica_eV": 0.559, "slab_gap_eV": 2.708, "highest_filled_state_shares": {"Si": 0.0, "O": 0.95, "Hf": 0.05, "Ge": 0.0, "Ta": 0.0}, "lowest_empty_state_shares": {"Si": 0.02, "O": 0.41, "Hf": 0.02, "Ge": 0.15, "Ta": 0.4}, "threshold_shift_V": -1.411, "largest_force_left_eV_per_angstrom": 0.119, "dopants": {"Ge": {"effective_coordination_number": 3.89, "oxygen_bond_angstrom": 1.751, "share_of_its_oxygens_on_Si": 0.14, "share_of_its_oxygens_on_Hf": 0.57}, "Ta": {"effective_coordination_number": 4.63, "oxygen_bond_angstrom": 1.914, "share_of_its_oxygens_on_Si": 0.2, "share_of_its_oxygens_on_Hf": 0.6}}, "Si_O_Si_bridges": 43, "oxygens_on_one_Si": 9, "O_O_bonds": 0}, "structure_from_the_learned_potentials": {"cell_angstrom": [10.5, 10.5, 29.0], "elements": "Si O Si O O O O O O Si O O O O Si Si O Si O Si O O O O Si O Si Si O O Si O O Si Si Si O O O Si O Si O O O Si Si Si Si O O O O O O O O O O O Si Si O O Si O O Si O O O O O O O Hf Hf O O Hf O O O Hf O O Hf O Hf O O Hf O Hf O O Hf Hf O O Hf O O Hf O O O O Hf Hf Hf O O O O O Hf O Hf O O O O O O O O Hf Hf O O O Hf Hf Hf O O O O O O Hf Hf O Ge Ge O O O O O O O Ge O O O Ge Ge O O O O Ge Ta Ta O O O", "tags": "0001010000110101000111100111100111110110010100100001100100011101111000111121211111212121212121111122121121212222111221222221121112212212122212221111111111111111111111111", "positions_angstrom": [[9.522, 5.212, 6.281], [1.116, 10.161, 7.492], [8.882, 2.516, 6.274], [1.198, 10.444, 11.628], [2.77, 6.05, 5.449], [5.59, 2.33, 10.75], [8.828, 3.955, 5.497], [6.67, 3.954, 8.847], [2.35, 8.626, 5.566], [1.227, 9.735, 5.902], [9.648, 8.626, 12.226], [8.374, 5.657, 12.336], [7.623, 1.512, 6.007], [4.664, 8.145, 10.057], [9.323, 7.994, 6.221], [2.645, 5.166, 8.907], [2.025, 3.406, 5.186], [4.542, 7.228, 8.732], [2.175, 1.933, 7.237], [2.249, 1.101, 11.284], [7.969, 1.682, 9.93], [0.045, 1.108, 9.066], [1.637, 2.51, 11.841], [5.944, 7.46, 7.913], [6.15, 8.318, 6.533], [3.706, 0.89, 11.896], [0.939, 6.085, 17.025], [0.23, 7.356, 9.124], [2.592, 0.99, 9.668], [8.635, 5.38, 7.649], [1.447, 2.0, 5.78], [7.108, 8.019, 11.198], [2.246, 4.07, 9.997], [8.635, 8.407, 10.999], [9.438, 5.382, 11.173], [1.807, 4.102, 11.563], [1.71, 0.561, 5.059], [5.692, 5.582, 13.503], [4.942, 8.61, 12.719], [3.375, 7.465, 6.017], [9.518, 6.581, 5.438], [5.284, 1.017, 11.691], [7.717, 8.217, 6.113], [4.059, 5.817, 9.36], [3.365, 7.484, 7.642], [2.111, 4.739, 6.162], [0.762, 8.902, 11.785], [8.258, 4.146, 8.624], [6.875, 0.624, 7.173], [3.033, 4.495, 7.458], [9.944, 7.774, 7.727], [2.881, 4.902, 12.473], [0.401, 4.967, 11.687], [5.924, 9.937, 6.626], [8.842, 2.826, 7.872], [8.982, 9.67, 10.097], [4.935, 7.755, 5.562], [0.576, 4.932, 6.661], [10.242, 9.147, 5.532], [0.93, 8.357, 10.2], [9.0, 0.574, 9.246], [6.529, 2.361, 9.447], [5.98, 1.523, 8.166], [9.41, 6.91, 10.26], [5.592, 8.713, 11.268], [8.998, 4.346, 10.042], [1.009, 8.495, 19.305], [1.67, 0.915, 8.389], [10.326, 1.927, 5.902], [8.086, 10.448, 8.019], [1.295, 6.164, 8.896], [9.959, 6.234, 17.842], [8.277, 5.514, 15.12], [5.975, 2.354, 15.792], [1.43, 4.664, 23.937], [0.422, 8.675, 14.815], [8.435, 6.108, 22.406], [3.567, 4.753, 15.306], [4.735, 1.016, 20.286], [1.278, 10.227, 18.34], [9.069, 8.551, 15.408], [1.274, 0.946, 20.171], [6.678, 2.273, 21.931], [10.081, 7.156, 19.835], [1.423, 2.22, 23.874], [4.654, 9.94, 16.332], [3.179, 3.516, 23.513], [8.241, 6.122, 20.196], [6.68, 3.523, 23.517], [1.445, 6.288, 20.316], [4.933, 9.914, 23.933], [3.931, 2.775, 19.97], [10.177, 7.516, 21.916], [3.045, 7.498, 19.601], [1.626, 9.757, 16.344], [1.021, 4.515, 16.742], [2.423, 3.189, 17.044], [4.944, 10.466, 18.26], [6.683, 10.243, 22.12], [8.436, 9.92, 23.931], [8.135, 10.291, 18.876], [3.183, 4.987, 22.121], [7.505, 7.367, 17.5], [6.579, 7.45, 19.724], [10.18, 10.242, 22.109], [5.698, 3.679, 19.658], [3.178, 2.266, 21.925], [4.86, 7.38, 18.201], [4.933, 0.857, 22.411], [10.183, 8.769, 23.499], [1.431, 0.854, 22.398], [10.172, 2.27, 21.919], [9.63, 3.27, 19.473], [8.593, 8.555, 19.754], [7.162, 10.105, 17.07], [8.431, 2.228, 23.882], [4.933, 6.105, 22.41], [6.131, 5.295, 16.647], [3.184, 8.768, 23.503], [6.693, 7.521, 21.924], [3.186, 7.514, 21.921], [3.185, 10.239, 22.113], [4.927, 4.666, 23.941], [1.093, 1.815, 17.795], [6.214, 9.383, 19.422], [1.432, 7.472, 23.869], [8.404, 1.077, 20.362], [4.212, 6.191, 16.769], [7.653, 2.874, 19.894], [8.443, 7.477, 23.881], [6.682, 4.993, 22.127], [3.296, 9.48, 18.897], [8.431, 0.861, 22.405], [1.432, 6.1, 22.402], [5.792, 3.328, 17.508], [4.926, 2.223, 23.887], [7.787, 4.07, 17.966], [4.938, 7.473, 23.879], [8.432, 4.671, 23.938], [10.182, 4.987, 22.117], [4.849, 6.547, 20.386], [6.688, 8.77, 23.509], [10.178, 3.517, 23.509], [1.434, 9.914, 23.924], [1.96, 0.519, 15.045], [7.36, 5.05, 13.648], [3.206, 10.2, 14.138], [4.0, 4.358, 17.756], [9.857, 10.28, 18.025], [5.863, 10.262, 10.852], [1.385, 8.18, 13.059], [6.385, 8.293, 14.967], [7.477, 3.312, 13.604], [7.541, 8.716, 16.15], [6.847, 1.685, 18.471], [6.086, 0.904, 13.133], [2.483, 2.1, 15.412], [4.128, 4.655, 13.688], [0.634, 2.46, 19.469], [3.728, 7.469, 15.259], [0.45, 0.155, 14.292], [2.347, 6.561, 17.798], [4.633, 3.029, 13.337], [6.062, 2.366, 14.091], [8.061, 5.625, 16.979], [4.563, 8.978, 14.673], [4.102, 1.924, 18.008], [0.852, 6.971, 15.719], [2.092, 3.482, 19.397]]}, "structure_after_r2SCAN": {"cell_angstrom": [10.5, 10.5, 29.0], "elements": "Si O Si O O O O O O Si O O O O Si Si O Si O Si O O O O Si O Si Si O O Si O O Si Si Si O O O Si O Si O O O Si Si Si Si O O O O O O O O O O O Si Si O O Si O O Si O O O O O O O Hf Hf O O Hf O O O Hf O O Hf O Hf O O Hf O Hf O O Hf Hf O O Hf O O Hf O O O O Hf Hf Hf O O O O O Hf O Hf O O O O O O O O Hf Hf O O O Hf Hf Hf O O O O O O Hf Hf O Ge Ge O O O O O O O Ge O O O Ge Ge O O O O Ge Ta Ta O O O", "tags": "0001010000110101000111100111100111110110010100100001100100011101111000111121211111212121212121111122121121212222111221222221121112212212122212221111111111111111111111111", "positions_angstrom": [[9.522, 5.212, 6.281], [1.116, 10.161, 7.492], [8.882, 2.516, 6.274], [1.247, 10.408, 11.601], [2.77, 6.05, 5.449], [5.583, 2.32, 10.724], [8.828, 3.955, 5.497], [6.67, 3.954, 8.847], [2.35, 8.626, 5.566], [1.227, 9.735, 5.902], [9.722, 8.596, 12.163], [8.461, 5.7, 12.284], [7.623, 1.512, 6.007], [4.663, 8.147, 10.038], [9.323, 7.994, 6.221], [2.674, 5.15, 8.911], [2.025, 3.406, 5.186], [4.542, 7.228, 8.732], [2.175, 1.933, 7.237], [2.295, 1.067, 11.277], [7.978, 1.686, 9.918], [0.055, 1.142, 9.039], [1.677, 2.476, 11.818], [5.944, 7.46, 7.913], [6.15, 8.318, 6.533], [3.749, 0.846, 11.883], [1.197, 5.866, 16.914], [0.278, 7.346, 9.095], [2.613, 0.971, 9.652], [8.635, 5.38, 7.649], [1.447, 2.0, 5.78], [7.182, 8.014, 11.028], [2.301, 4.037, 9.981], [8.714, 8.402, 10.936], [9.518, 5.373, 11.139], [1.879, 4.064, 11.552], [1.71, 0.561, 5.059], [5.818, 5.519, 13.474], [5.133, 8.532, 12.658], [3.375, 7.465, 6.017], [9.518, 6.581, 5.438], [5.324, 0.986, 11.65], [7.717, 8.217, 6.113], [4.092, 5.803, 9.341], [3.365, 7.484, 7.642], [2.111, 4.739, 6.162], [0.834, 8.861, 11.738], [8.258, 4.146, 8.624], [6.875, 0.624, 7.173], [3.033, 4.495, 7.458], [9.944, 7.774, 7.727], [2.988, 4.82, 12.445], [0.478, 4.943, 11.642], [5.924, 9.937, 6.626], [8.842, 2.826, 7.872], [9.067, 9.686, 10.062], [4.935, 7.755, 5.562], [0.576, 4.932, 6.661], [10.242, 9.147, 5.532], [0.995, 8.36, 10.132], [9.015, 0.589, 9.235], [6.533, 2.361, 9.443], [5.98, 1.523, 8.166], [9.49, 6.893, 10.212], [5.675, 8.702, 11.188], [9.032, 4.343, 10.02], [1.31, 8.274, 19.247], [1.67, 0.915, 8.389], [10.326, 1.927, 5.902], [8.086, 10.448, 8.019], [1.329, 6.144, 8.871], [10.225, 6.058, 17.722], [8.493, 5.374, 15.019], [6.262, 2.233, 15.678], [1.728, 4.435, 23.837], [0.701, 8.488, 14.789], [8.733, 5.88, 22.307], [3.72, 4.607, 15.258], [5.023, 0.81, 20.18], [1.567, 10.006, 18.288], [9.353, 8.31, 15.34], [1.555, 0.722, 20.084], [6.976, 2.044, 21.831], [10.374, 6.931, 19.742], [1.721, 1.991, 23.774], [4.922, 9.774, 16.275], [3.477, 3.287, 23.413], [8.524, 5.893, 20.081], [6.978, 3.294, 23.417], [1.736, 6.055, 20.216], [5.231, 9.686, 23.834], [4.198, 2.574, 19.885], [10.475, 7.287, 21.816], [3.324, 7.286, 19.529], [1.93, 9.539, 16.288], [1.252, 4.29, 16.658], [2.675, 2.991, 16.989], [5.227, 10.282, 18.236], [6.981, 10.014, 22.02], [8.734, 9.692, 23.831], [8.436, 10.06, 18.785], [3.481, 4.758, 22.022], [7.75, 7.178, 17.396], [6.872, 7.237, 19.655], [10.478, 10.013, 22.01], [5.965, 3.457, 19.578], [3.476, 2.037, 21.826], [5.104, 7.19, 18.12], [5.231, 0.628, 22.311], [10.481, 8.541, 23.4], [1.729, 0.625, 22.299], [10.47, 2.041, 21.82], [9.888, 3.048, 19.362], [8.876, 8.325, 19.67], [7.454, 9.912, 16.98], [8.729, 1.999, 23.783], [5.231, 5.876, 22.31], [6.38, 5.108, 16.558], [3.482, 8.539, 23.404], [6.991, 7.292, 21.825], [3.484, 7.285, 21.821], [3.483, 10.01, 22.013], [5.225, 4.438, 23.842], [1.351, 1.586, 17.712], [6.512, 9.168, 19.329], [1.73, 7.244, 23.769], [8.695, 0.857, 20.254], [4.459, 6.003, 16.71], [7.915, 2.647, 19.804], [8.741, 7.248, 23.782], [6.98, 4.765, 22.028], [3.58, 9.281, 18.821], [8.729, 0.632, 22.305], [1.73, 5.872, 22.303], [6.058, 3.14, 17.43], [5.224, 1.994, 23.787], [8.039, 3.886, 17.883], [5.236, 7.245, 23.78], [8.73, 4.442, 23.838], [10.48, 4.759, 22.017], [5.146, 6.316, 20.287], [6.986, 8.542, 23.41], [10.476, 3.288, 23.409], [1.732, 9.686, 23.824], [2.216, 0.328, 15.007], [7.493, 4.999, 13.589], [3.425, 10.0, 14.064], [4.259, 4.157, 17.68], [10.154, 9.983, 17.922], [5.876, 10.255, 10.752], [1.499, 8.052, 12.928], [6.683, 8.2, 14.812], [7.617, 3.27, 13.399], [7.815, 8.528, 16.054], [7.117, 1.482, 18.368], [6.216, 0.843, 13.02], [2.763, 1.902, 15.355], [4.265, 4.565, 13.639], [0.888, 2.233, 19.388], [4.014, 7.291, 15.195], [0.686, -0.022, 14.282], [2.589, 6.345, 17.704], [4.797, 2.955, 13.275], [6.259, 2.299, 13.984], [8.312, 5.438, 16.89], [4.818, 8.827, 14.646], [4.375, 1.733, 17.924], [1.148, 6.741, 15.592], [2.348, 3.252, 19.305]]}, "run_times": ["melt and quench of 2 cells with the learned potential PET-MAD, 64 runs (169 atoms): 2,138 to 6,758 s each on 4 vCPUs (AMD EPYC, Intel Xeon).", "r²SCAN relaxation, 127 runs (169 atoms): 109 to 902 s each on 16 vCPUs (AMD EPYC, Intel Xeon).", "HSE06 single point, 4 runs (169 atoms): 449 to 876 s each on 16 vCPUs (AMD EPYC, Intel Xeon)."]}